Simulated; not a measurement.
{"property": "capture of carriers at a defect's level", "host": "4H-SiC", "formula": "SiC", "space_group": "P6_3mc", "defect": "B on a site of Si next to an interstitial F", "symbol": "B_Si–F_i", "level": "(-1/-2)", "lies_on": "the quasi-cubic site of Si", "method": "Every value is calculated by DFT, and not measured, in our plane-wave PAW DFT code. Each is under its method's name: the screened hybrid HSE06; DD-r²SCAN, which is r²SCAN with a share of 1/ε∞ = 0.151 of unscreened exact exchange; the middle-range hybrid HISS; or plain r²SCAN, whose gap is too narrow. The cell has 160 sites, on r²SCAN's lattice, with a shifted 2×2×2 k-mesh and smooth cutoffs centred on 510 eV (HSE06 and HISS) and 570 eV (DD-r²SCAN and r²SCAN). Each charge's start came from a search of many sites, shapes and spins in r²SCAN and HSE06, on an earlier build. HSE06 relaxed those starts. To find two states that a downhill path joins, one charge's structure is then given the other charge and relaxed. Each method relaxed both states at those spins, and followed each along the line through the minima, with closed shells kept unpolarised. Lower electronic states were searched for at both minima's structures, and not at the other points. The points take a looser SCF tolerance than the default, which moved a test's energy by under 0.2 meV. Where the carrier leaves its orbital on the defect, the difference of the two curves is extended as a straight line. Levels have Kumagai and Oba's correction (Phys. Rev. B 89, 195205), and count from that method's own band edges. The ions beyond the cell are added, as a second vibration that a point charge displaces, to the relaxation energies, Huang–Rhys factors, light, barriers and cross-sections. Cross-sections follow Alkauskas, Yan and Van de Walle (Phys. Rev. B 90, 075202), on each method's anharmonic curves. All take HSE06's electron–phonon coupling with the bands within 26 meV of the edge, uncorrected for the cell's charge, and a point charge's Sommerfeld factor at HSE06's harmonic mean mass. That analysis is by our own code. There is no spin–orbit coupling, dispersion term, vibrational entropy or narrowing of the gap by vibrations.", "lab_check": {"result": "This kind missed most of the marks that were set before it was compared with measurements. Only its levels passed. The figures are HSE06's, mostly for Si, Ge and GaN, and no gate oxide or silicon nitride was checked.", "levels": "Passed in HSE06 and DD-r²SCAN, and missed in the other two. 55 of 57 were found, and missed by 0.13 eV on average (10% of the gap), and by up to 0.67. DD-r²SCAN's missed by 0.13, HISS's by 0.18 and r²SCAN's by 0.28. Differences within a host missed by 0.14 eV, which is 90% of their mean size, though those over 0.2 eV had the right sign in 93% of pairs. The only three in oxides (Ga₂O₃ and ZnO) were all about 0.4 eV too shallow (34 to 71% of their depth). HSE06's gaps of GaN and AlN are 8% too narrow, and the other hybrids' 5 to 16% too wide. Oxides' gaps may be further off.", "relaxation_energies": "Missed. 20 were too large by 0.17 eV on average (53% of the measured mean), as an offset and not a factor, and the other hybrids' were larger still. In GaN about 0.07 eV of that comes from how the measured ones are defined. Changes within a host were good to 28%, and those over 0.1 eV had the right sign in 96% of pairs. Ten phonon energies were 37% too low, largely as they leave out the ions beyond the cell.", "light": "Missed. All 16 energies were too low, by 0.45 eV on average (17%; DD-r²SCAN's missed by 12% and HISS's by 11%) and by up to 1.3 in ZnO, though changes over 0.2 eV within a host all had the right sign. Ten widths in GaN were within 11% on average, but their order was unreliable.", "cross_sections": "Missed badly. 30 of 44 got a value. The 16 that release under three times their relaxation energy were off by a median factor of 10, and by up to 10⁵. The other 14 were off by a median factor of about 6,000, and by up to 10¹⁰ or more, nearly all too low, as were all 7 at attractive centres.", "barriers": "Missed. The cross-sections' own had a value for only 11, which missed by 0.02 eV on average, or as much as their size. Of the 16 classical barriers on the curves, 8 were under 0.1 eV, and the rest were 0.12 to 2.3 eV. So a high barrier or a small cross-section here doesn't show that the real capture is slow."}, "known_error": "A random sample, of 69 levels of 25 defects, was repeated in HSE06 in a cell about twice as large, at one k-point. In gaps over 2 eV the levels moved by 0.3% of the gap on average, the relaxation energies by 1.5% of their mean and the barriers by 5% of theirs. In narrower gaps those were 1.3%, 7% and 27%, the last mostly in a few cases. Cross-sections typically moved under twofold, but at worst by over 10⁵ (in Ge). By the later, fuller set of those repeats, about one in nine distances between the minima, and one in seven Huang–Rhys factors, moved by 10% or more. Searching 26 crossings in all coordinates changed their barriers by about 20% of their mean, and lowered 5 by over 0.1 eV. In a small cell, VASP's HSE06 repeated 172 sums of the two relaxation energies to 0.3% of their mean in the wider gaps, and to 0.5% in the narrower. In one more it ended in another electronic state, and was 55% higher. A barrier that rests on an extended curve is rough. Searching 61 defects again, with three times the random moves, found a lower state at 7 of their 183 stable charges (4%).", "definitions": "Q is the mass-weighted distance along the straight line from the higher charge's minimum (x = 0) to the lower's (x = 1). A charge's relaxation energy is its energy at the other's structure above its own minimum. Its phonon energy is from the cell's curvature along Q about that minimum, and its Huang–Rhys factor counts the phonons in its relaxation. A barrier on the curves is the least classical energy at which the two states meet, with the carrier at its band's edge. Tunnelling or a crossing off the line can make a real activation energy far lower, and a repulsive centre's field adds to it. Marcus's is (released − λ)²/4λ, for the mean relaxation energy λ, where the two are within twofold. A capture is inverted if it releases more than the final charge's relaxation energy. Light's energies are vertical ones, between the level and that band's edge. They're given where they lie in the gap and both charges keep the carrier on the defect, and don't show that it glows. A width is at half height, for a Gaussian. It takes one vibration along the line for all those in the cell, and so is narrower than they would give wherever soft and stiff ones both take part. A cross-section is for direct capture by many phonons alone, into one final structure, and is the coefficient over √(3kT/m), with the density-of-states mass. It leaves out capture through excited or hydrogen-like states, other vibrations, Auger capture and light, so a real one can be far larger. The carrier is taken to be in its band, though many oxides trap holes by themselves. A host's atom between the sites, with an empty site beside it, has sometimes just swung aside by about 1 Å, with its bonds whole. A small v is a vacancy.", "notes_with_values_in_HSE06_unless_they_name_another_method": ["Some of these results are doubtful; see the notes after them."], "band_gap_eV": {"HSE06": 3.14, "DD-r²SCAN": 3.5, "HISS": 3.68, "r²SCAN": 2.61}, "level_above_valence_band_eV": {"HSE06": 1.1, "DD-r²SCAN": 1.33, "HISS": 1.53, "r²SCAN": 0.8}, "distance_between_the_minima_u½Å": {"HSE06": 2.63, "DD-r²SCAN": 2.63, "HISS": 2.72, "r²SCAN": 2.55}, "longest_move_of_an_atom_Å": {"HSE06": 0.45, "DD-r²SCAN": 0.46, "HISS": 0.47, "r²SCAN": 0.45}, "part_of_each_relaxation_energy_from_ions_beyond_the_cell_eV": 0.09, "states": [{"charge": -1, "net_spin_μB": 1, "structure_in_HSE06": "One B lies 0.47 Å from a 4-fold site of Si, with 3 C at 1.64 to 1.65 Å. One F lies between the sites, with 3 Si at 1.85 to 1.98 Å and 6 C at 2.23 to 2.36 Å. Those two atoms are 2.73 Å apart.", "relaxation_is_a_rough_one_from_an_extended_curve_in": "HSE06, DD-r²SCAN, HISS and r²SCAN", "relaxation_energy_eV": {"HSE06": 1.09, "DD-r²SCAN": 1.2, "HISS": 1.36, "r²SCAN": 0.89}, "phonon_energy_meV": {"HSE06": 43, "DD-r²SCAN": 45, "HISS": 47, "r²SCAN": 43}, "Huang_Rhys_factor": {"HSE06": 24.0, "DD-r²SCAN": 25.0, "HISS": 28.0, "r²SCAN": 19.0}}, {"charge": -2, "net_spin_μB": 0, "structure_in_HSE06": "One B lies on a 4-fold site of Si, with 4 C at 1.76 to 1.80 Å. One F lies between the sites, with 3 Si at 1.85 Å and 6 C at 2.25 to 2.30 Å. Those two atoms are 2.63 Å apart.", "relaxation_energy_eV": {"HSE06": 1.36, "DD-r²SCAN": 1.35, "HISS": 1.43, "r²SCAN": 1.25}, "phonon_energy_meV": {"HSE06": 67, "DD-r²SCAN": 66, "HISS": 67, "r²SCAN": 65}, "Huang_Rhys_factor": {"HSE06": 20.0, "DD-r²SCAN": 20.0, "HISS": 21.0, "r²SCAN": 19.0}}], "electron_capture": {"reaction": "B_Si–F_i(-1) + e⁻ → B_Si–F_i(-2)", "centre": "repulsive", "energy_released_eV": {"HSE06": 2.04, "DD-r²SCAN": 2.17, "HISS": 2.15, "r²SCAN": 1.8}, "Marcus's_barrier_eV": {"HSE06": 0.13, "DD-r²SCAN": 0.16, "HISS": 0.1, "r²SCAN": 0.13}, "emitted_light_eV": {"HSE06": 0.68, "DD-r²SCAN": 0.83, "HISS": 0.72, "r²SCAN": 0.55}, "its_width_at_0_K_eV": {"HSE06": 0.44, "DD-r²SCAN": 0.44, "HISS": 0.44, "r²SCAN": 0.43}, "direct_multiphonon_cross_section_at_300_K_cm²": {"HSE06": 5.8e-20, "DD-r²SCAN": 9e-21, "HISS": 3.1e-20, "r²SCAN": 1.8e-19}, "its_range_among_the_hybrids_in_decades": 0.8, "in_HSE06": {"coupling_eV_per_u½Å": 0.034, "coupling_taken_at": "B_Si–F_i(-1)", "Sommerfeld_factor_at_300_K": 0.014, "coefficient_at_300_K_cm³_per_s": 1.1e-12, "cross_section_cm²": {"150 K": 8.4e-21, "450 K": 2e-19}, "its_activation_energy_near_300_K_eV": 0.08}}, "hole_capture": {"reaction": "B_Si–F_i(-2) + h⁺ → B_Si–F_i(-1)", "centre": "attractive", "energy_released_eV": {"HSE06": 1.1, "DD-r²SCAN": 1.33, "HISS": 1.53, "r²SCAN": 0.8}, "barrier_rests_on_an_extended_curve_in": "HSE06, DD-r²SCAN, HISS and r²SCAN", "barrier_on_the_curves_eV": {"HSE06": 0.0, "DD-r²SCAN": 0.01, "HISS": 0.01, "r²SCAN": 0.0}, "Marcus's_barrier_eV": {"HSE06": 0.0, "DD-r²SCAN": 0.0, "HISS": 0.0, "r²SCAN": 0.02}, "absorbed_light_that_frees_the_carrier_eV": {"HSE06": 2.46, "DD-r²SCAN": 2.68, "HISS": 2.96, "r²SCAN": 2.05}, "doubts_on_the_cross_section": "A value over 2.6e-14 cm² passes what s-wave scattering allows at 300 K, so it only shows that the capture is very fast.", "direct_multiphonon_cross_section_at_300_K_cm²": {"HSE06": 5.6e-12, "DD-r²SCAN": 4.3e-12, "HISS": 4.1e-12, "r²SCAN": 5.5e-12}, "its_range_among_the_hybrids_in_decades": 0.1, "in_HSE06": {"coupling_eV_per_u½Å": 0.096, "coupling_taken_at": "B_Si–F_i(-1)", "Sommerfeld_factor_at_300_K": 27.0, "coefficient_at_300_K_cm³_per_s": 5.1e-05, "cross_section_cm²": {"150 K": 1.2e-11, "450 K": 3.5e-12}, "its_activation_energy_near_300_K_eV": -0.03}}, "agreement_between_methods": {"the_level_lies": {"in the gap's lower half": "HSE06, DD-r²SCAN, HISS and r²SCAN"}, "the_lower_barrier_on_the_curves_is": {"the hole's": "HSE06, DD-r²SCAN, HISS and r²SCAN"}, "the_electron's_capture_is": {"inverted": "HSE06, DD-r²SCAN, HISS and r²SCAN"}, "the_hole's_capture_is": {"inverted": "HSE06, DD-r²SCAN and HISS", "not inverted": "r²SCAN"}, "range_of_λ_among_the_hybrids_as_percent_of_its_mean": 13}, "atoms_in_HSE06": {"orbital_that_takes_the_carrier": "By Löwdin's projections at x = 0.5 and one k-point, which can make like atoms differ, it has 44% on C4 (mostly p), 11% on B1 (mostly p) and 5% on C10 (mostly p), and 5% on the half of the atoms that is furthest from the defect.", "bonds_and_near_distances_that_change_most_Å_from_-1_to_-2": ["C4–B1 2.703 → 1.797", "C1–B1 1.641 → 1.795", "Si3–F1 1.983 → 1.845", "C2–B1 1.646 → 1.763", "C3–B1 1.648 → 1.757", "Si1–C4 1.888 → 1.941"], "columns": "atom | place at x = 0, in Å from the defect's middle | move to x = 1, in Å | moments at x = 0 and 1, in μB | Bader charges likewise", "nearest_atoms": ["B1 | 0.21 -0.94 0.97 | -0.39 0.19 -0.13 | 0.03 0.00 | 1.84 1.68", "F1 | -0.21 0.94 -0.97 | 0.04 0.11 -0.11 | 0.02 0.00 | -0.98 -1.00", "C1 | 1.37 0.01 0.30 | -0.04 0.04 -0.03 | 0.01 0.00 | -2.66 -2.61", "C2 | -0.14 -2.38 0.24 | -0.03 -0.03 -0.02 | 0.02 0.00 | -2.72 -2.69", "C3 | -0.14 -0.76 2.57 | -0.04 0.01 0.02 | 0.02 0.00 | -2.73 -2.71", "Si1 | -1.72 0.18 -1.73 | 0.04 -0.04 0.07 | 0.04 0.00 | 2.91 2.85", "Si2 | 1.30 0.13 -1.66 | 0.02 0.02 -0.01 | 0.00 0.00 | 2.86 2.85", "Si3 | -0.18 2.78 -1.70 | 0.01 0.00 0.00 | 0.00 0.00 | 2.86 2.87", "C4 | -2.05 0.27 0.12 | 0.37 -0.22 0.15 | 0.53 0.00 | -2.20 -2.60", "C5 | -0.18 2.87 0.23 | 0.00 0.01 0.00 | 0.00 0.00 | -2.79 -2.79", "C6 | -0.20 -0.81 -2.42 | 0.02 -0.01 0.01 | 0.01 0.00 | -2.82 -2.83", "C7 | -1.77 1.98 -2.41 | -0.02 -0.01 0.01 | 0.01 0.00 | -2.83 -2.82", "C8 | 1.41 1.94 -2.37 | 0.03 0.03 -0.03 | 0.00 0.00 | -2.82 -2.82", "Si4 | 2.95 -0.77 0.84 | -0.07 0.02 -0.01 | 0.00 0.00 | 2.87 2.86", "Si5 | -3.33 -0.77 0.84 | 0.10 0.01 -0.01 | 0.06 0.00 | 2.89 2.86", "C9 | 4.45 0.14 0.18 | -0.02 0.00 0.00 | 0.00 0.00 | -2.86 -2.86", "C10 | -4.85 0.15 0.18 | 0.06 -0.01 0.01 | 0.05 0.00 | -2.83 -2.86"]}, "curves_in_HSE06": {"columns": "x | Q in u½Å | the cell's energy in eV above its own minimum, of B_Si–F_i(-1) | of B_Si–F_i(-2). Brackets mark a point that the curve leaves out, as one charge's electrons are changing their state there or before it, and a dash one that wasn't obtained.", "points": ["-1.14 | -3.00 | 2.602 | (4.863)", "-0.85 | -2.24 | 1.407 | 3.603", "-0.58 | -1.51 | 0.616 | 2.645", "-0.33 | -0.86 | 0.188 | 1.965", "0.00 | 0.00 | 0.000 | 1.272", "0.25 | 0.66 | 0.088 | 0.843", "0.50 | 1.31 | 0.297 | 0.468", "0.75 | 1.97 | (0.513) | 0.154", "1.00 | 2.63 | (0.593) | 0.000", "1.26 | 3.31 | (0.888) | 0.340", "1.33 | 3.50 | – | 0.625", "1.45 | 3.82 | – | 1.465", "1.56 | 4.09 | – | 2.688"]}, "host_crystal": {"primitive_cell_Å": ["3.0779 0.0000 0.0000", "-1.5390 2.6655 0.0000", "0.0000 0.0000 10.0772"], "supercell_matrix": [[0, 4, 0], [2, -1, -1], [-5, -2, 0]], "nearest_image_Å": 12.3, "means_over_directions_in_r²SCAN": {"optical_permittivity": 6.64, "static_permittivity": 10.0, "mean_longitudinal_optical_phonon_meV": 121}, "masses_of_one_band_and_valley_in_HSE06": {"electron": {"density_of_states": 0.35, "harmonic_mean": 0.34}, "hole": {"density_of_states": 1.6, "harmonic_mean": 0.68}}}, "notes_on_the_results": {"notes_with_values_in_HSE06_unless_they_name_another_method": ["This B_Si–F_i(-1) lies 0.55 eV above the lowest that was found at that charge, and so is metastable. The level between the two charges' lowest states is at 1.66 eV from the valence band's edge.", "B_Si–F_i(-1) is never the lowest charge (a negative U), by at least 0.55 eV: 0 and -2 are equal at 2.21 eV from the valence band's edge, though their lowest states and its own aren't all on one kind of site.", "In the search for starts this pair at -2 lay above its separated parts at every Fermi level, so there it isn't bound, and would last only while they can't move.", "In HSE06, DD-r²SCAN and r²SCAN the curves leave out one or more points at or between the minima, from where the energy or slope breaks from their trend, so barriers beyond that are less sure."]}, "run_times": ["HSE06 relaxation and search for lower electronic states in our DFT code, 4 runs (161 atoms): 26 to 42 s each on one H100.", "HSE06 in our DFT code: both charges' relaxations, the points of both curves, and the searches for lower electronic states (161 atoms): 208 s on one H100.", "HSE06 relaxation of the perfect supercell, and band edges in the primitive cell, in our DFT code (160 atoms): 17 s on one H200.", "HSE06 electron–phonon couplings with the band edges in our DFT code (161 atoms): 148 s on one H100.", "DD-r²SCAN in our DFT code: both charges' relaxations, the points of both curves, and the searches for lower electronic states (161 atoms): 316 s on one H100.", "DD-r²SCAN relaxation of the perfect supercell, and band edges in the primitive cell, in our DFT code (160 atoms): 17 s on one H200.", "HISS in our DFT code: both charges' relaxations, the points of both curves, and the searches for lower electronic states (161 atoms): 278 s on one H100.", "HISS relaxation of the perfect supercell, and band edges in the primitive cell, in our DFT code (160 atoms): 24 s on one H200.", "r²SCAN in our DFT code: both charges' relaxations, the points of both curves, and the searches for lower electronic states (161 atoms): 1,352 s on 32 vCPUs (Intel Xeon 6975P-C).", "r²SCAN relaxation of the perfect supercell, and band edges in the primitive cell, in our DFT code (160 atoms): 28 s on 32 vCPUs (AMD EPYC)."]}